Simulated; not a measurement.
{"material": "amorphous Al₄₉P₃₀B₂₁ oxide", "family": "silicate glasses and oxynitrides", "design": {"base": "Al", "second": "P", "second_percent": 30, "third": "B", "third_percent": 21, "fourth": null, "fourth_percent": 0, "nitrogen": 0}, "nominal_atomic_percent": {"Al": 17.5, "B": 7.5, "O": 64.29, "P": 10.71}, "method": "One cell of this glass, which learned potentials quenched from the melt and DFT then relaxed. One cell's values scatter about the glass's. Springs kept the hot anions from pairing. So fast a quench leaves more disorder than a real glass has, and the composition may really crystallise or unmix. VASP then calculated the cells in r²SCAN+rVV10 at one k-point, without spin. A learned potential proposes how the ions follow a strain or a field, and directions in which it slides are pinned. That can leave one cell's modulus a fifth too high. The moduli are Voigt's averages, an upper bound. Neighbours are counted within 1.32 times the cation's usual distance to its three nearest anions, and their means are over the cations. The mean bond length averages each kind of bond's median. The formation energy is from the elements' crystals and molecules, with no correction. The electrons' responses are plain r²SCAN's. The spectrum is of independent electrons on a finer mesh, with the empty bands raised by HSE06's shift. Tauc's line is fitted where α is 30,000 to 200,000 per cm, and no gap is given where it ends well below the cells' lowest transitions. The index is at 633 nm, from ε∞ in a finite field, with that spectrum's dispersion.", "check_against_measurements": {"summary": "Against measurements on dense films and bulk glasses of oxides and oxynitrides, this method's mean error, and its root-mean-square error in a change, were: density 1% low and 5% (45 cases); Young's modulus 18% low and 21% (29 cases); index 1% high and 3% (34 cases); dielectric constant κ 3% low and 37% (76 cases); Tauc gap 13% low and 23% (31 cases, and 1 with no value). Over amorphous materials of all sorts, they were 1% high and 2% for 50 bond lengths, and 1% high and 13% for 53 coordination numbers. No formation energy or thermal conductivity was compared.", "properties": {"density": {"bar": "met", "least_change_taken_as_resolved": "12%"}, "Young's modulus": {"bar": "missed, with an error in a change of 21% (23% among films), against a bar of 11% and 64% for predicting no change", "least_change_taken_as_resolved": "26%"}, "refractive index": {"bar": "missed, with an error in a change of 4.1% among films, against a bar of 3.5% and 19% for predicting no change", "least_change_taken_as_resolved": "7%"}, "dielectric constant κ": {"bar": "missed, with an error in a change of 37% (45% among films), against a bar of 15% and 90% for predicting no change", "least_change_taken_as_resolved": "57%"}, "Tauc gap": {"bar": "missed, with an error in a change of 23%, against a bar of 9% and 39% for predicting no change", "least_change_taken_as_resolved": "26%"}, "mean bond length": {"bar": "missed, with an error in a change of 2.7% among films, against a bar of 2% and 22% for predicting no change", "least_change_taken_as_resolved": "4%"}, "mean coordination number": {"bar": "missed, with an error in a change of 13% (15% among films), against a bar of 10% and 69% for predicting no change", "least_change_taken_as_resolved": "17%"}}}, "atoms_in_the_cell": {"Al": 17, "B": 8, "O": 65, "P": 11}, "density_g_per_cm3": 2.448, "youngs_modulus_gpa": 70.492, "mean_coordination": 3.889, "mean_bond_length_angstrom": 1.619, "formation_energy_ev_per_atom": -2.79, "bulk_modulus_gpa": 45.232, "shear_modulus_gpa": 28.418, "failures": [], "structure_from_the_learned_potential": {"cubic_cell_side_angstrom": 10.896, "positions_angstrom": {"Al": [[5.449, 3.399, 10.359], [2.102, 1.037, 10.292], [0.32, 10.652, 2.897], [10.136, 6.426, 5.307], [3.552, 4.836, 8.313], [0.639, 0.063, 8.374], [2.051, 2.301, 7.114], [1.891, 6.735, 4.066], [7.73, 4.272, 5.217], [6.352, 7.698, 3.981], [7.179, 10.682, 6.953], [0.882, 8.957, 0.093], [3.822, 0.067, 2.613], [3.372, 4.226, 1.792], [10.162, 8.117, 2.711], [0.428, 4.798, 7.845], [8.331, 4.508, 0.151]], "B": [[5.796, 5.042, 3.348], [4.604, 10.602, 5.462], [0.542, 0.418, 5.383], [1.275, 4.392, 5.294], [7.256, 2.854, 7.627], [4.842, 2.567, 7.6], [8.315, 9.967, 3.79], [8.05, 6.051, 2.385]], "O": [[4.707, 3.54, 8.652], [6.895, 10.456, 8.66], [3.586, 6.008, 9.61], [0.464, 9.16, 1.818], [7.461, 8.984, 3.994], [8.951, 7.649, 8.481], [2.009, 4.101, 8.049], [5.062, 8.251, 2.957], [0.027, 1.481, 2.4], [2.426, 5.502, 0.904], [10.371, 8.038, 10.469], [10.256, 1.056, 4.922], [4.46, 10.025, 8.661], [0.137, 6.265, 8.777], [3.8, 2.218, 6.87], [5.826, 10.457, 5.954], [4.098, 5.659, 6.84], [1.094, 10.507, 4.47], [4.257, 0.031, 4.228], [1.07, 10.493, 10.234], [9.593, 9.733, 3.315], [3.456, 9.499, 1.654], [5.737, 10.133, 10.793], [9.059, 5.938, 10.278], [7.526, 3.925, 6.904], [4.039, 8.032, 7.4], [1.864, 5.037, 4.277], [2.084, 3.183, 2.547], [9.407, 3.164, 10.538], [0.965, 0.724, 6.628], [3.731, 0.664, 10.683], [8.033, 2.387, 8.668], [1.903, 1.41, 8.647], [6.104, 2.071, 7.431], [10.302, 9.707, 7.983], [1.353, 2.231, 0.404], [6.056, 8.094, 9.334], [8.01, 0.416, 4.034], [10.179, 3.563, 8.175], [6.237, 4.274, 4.323], [8.651, 5.712, 4.969], [4.115, 3.397, 0.516], [2.04, 9.479, 8.097], [2.912, 7.349, 5.36], [8.801, 7.179, 2.285], [2.083, 7.721, 10.641], [2.213, 0.689, 2.22], [6.019, 1.7, 10.458], [8.336, 4.868, 1.858], [8.19, 9.223, 6.697], [10.185, 1.22, 9.047], [6.742, 6.217, 3.032], [8.287, 1.047, 6.41], [0.371, 5.257, 6.099], [4.606, 5.039, 2.746], [8.555, 2.801, 4.597], [2.674, 7.431, 2.702], [4.244, 7.249, 0.794], [3.507, 10.244, 6.303], [1.412, 3.138, 5.687], [6.752, 4.438, 10.464], [5.204, 0.753, 1.774], [5.45, 7.245, 5.45], [0.169, 7.176, 3.936], [10.203, 7.826, 6.347]], "P": [[4.138, 7.021, 6.187], [9.885, 6.934, 9.551], [3.435, 9.479, 7.617], [9.511, 2.558, 9.135], [8.767, 1.381, 5.006], [5.889, 9.534, 9.325], [5.166, 0.682, 0.258], [1.389, 2.0, 1.906], [9.435, 8.668, 7.345], [3.869, 8.106, 2.071], [3.014, 6.561, 10.895]]}}, "structure_relaxed_by_dft": {"cubic_cell_side_angstrom": 10.932, "positions_angstrom": {"Al": [[5.457, 3.404, 10.381], [2.093, 1.025, 10.325], [0.306, 10.678, 2.932], [10.181, 6.438, 5.319], [3.56, 4.871, 8.363], [0.639, 0.066, 8.399], [2.055, 2.315, 7.155], [1.906, 6.755, 4.084], [7.767, 4.277, 5.221], [6.37, 7.715, 4.003], [7.213, 10.709, 6.981], [0.856, 8.987, 0.095], [3.862, 0.072, 2.63], [3.394, 4.247, 1.802], [10.206, 8.14, 2.737], [0.427, 4.809, 7.869], [8.348, 4.536, 0.118]], "B": [[5.822, 5.059, 3.355], [4.64, 10.639, 5.48], [0.543, 0.42, 5.414], [1.283, 4.406, 5.321], [7.281, 2.875, 7.642], [4.847, 2.59, 7.628], [8.342, 9.984, 3.821], [8.084, 6.078, 2.383]], "O": [[4.705, 3.562, 8.689], [6.906, 10.49, 8.683], [3.563, 6.052, 9.656], [0.446, 9.204, 1.825], [7.473, 9.009, 4.011], [8.991, 7.688, 8.493], [2.017, 4.132, 8.082], [5.072, 8.232, 2.976], [0.07, 1.474, 2.439], [2.442, 5.523, 0.92], [10.4, 8.052, 10.485], [10.276, 1.039, 4.949], [4.471, 10.064, 8.675], [0.108, 6.269, 8.802], [3.802, 2.229, 6.903], [5.852, 10.483, 5.999], [4.112, 5.7, 6.898], [1.099, 10.547, 4.495], [4.311, 0.03, 4.239], [1.065, 10.514, 10.254], [9.634, 9.745, 3.368], [3.483, 9.53, 1.693], [5.729, 10.168, 10.805], [9.05, 5.977, 10.282], [7.554, 3.941, 6.909], [4.041, 8.08, 7.405], [1.873, 5.056, 4.304], [2.104, 3.199, 2.543], [9.436, 3.2, 10.529], [0.963, 0.737, 6.66], [3.72, 0.655, 10.717], [8.078, 2.386, 8.664], [1.896, 1.425, 8.687], [6.116, 2.109, 7.462], [10.354, 9.732, 7.984], [1.362, 2.204, 0.427], [6.063, 8.133, 9.348], [8.047, 0.408, 4.052], [10.233, 3.548, 8.175], [6.275, 4.279, 4.32], [8.703, 5.708, 4.973], [4.145, 3.421, 0.527], [2.055, 9.529, 8.115], [2.944, 7.348, 5.37], [8.857, 7.196, 2.31], [2.057, 7.742, 10.709], [2.267, 0.71, 2.25], [5.994, 1.694, 10.456], [8.349, 4.899, 1.824], [8.236, 9.267, 6.722], [10.216, 1.224, 9.079], [6.776, 6.237, 3.047], [8.3, 1.045, 6.423], [0.375, 5.278, 6.127], [4.621, 5.069, 2.763], [8.578, 2.792, 4.619], [2.678, 7.457, 2.719], [4.23, 7.289, 0.802], [3.529, 10.289, 6.317], [1.415, 3.151, 5.727], [6.782, 4.417, 10.448], [5.223, 0.749, 1.75], [5.471, 7.262, 5.481], [0.184, 7.198, 3.957], [10.219, 7.844, 6.353]], "P": [[4.16, 7.045, 6.218], [9.902, 6.955, 9.57], [3.446, 9.526, 7.628], [9.546, 2.565, 9.142], [8.793, 1.376, 5.025], [5.894, 9.571, 9.339], [5.157, 0.678, 0.237], [1.428, 1.995, 1.928], [9.478, 8.698, 7.358], [3.876, 8.131, 2.097], [3.005, 6.595, 0.015]]}}, "run_times": ["melt and quench on the learned potential PET-MAD-S 1.6, 6 runs (100 to 101 atoms): 3,226 to 7,491 s each on 4 vCPUs (AMD EPYC, Intel Xeon).", "r²SCAN+rVV10 relaxation in VASP, 6 runs (100 to 101 atoms): 190 to 438 s each on 16 vCPUs (AMD EPYC, Intel Xeon).", "r²SCAN response to a field in VASP, 4 runs (100 to 101 atoms): 837 to 1,371 s each on 16 vCPUs (AMD EPYC, Intel Xeon).", "r²SCAN response to a field in VASP (again, by damped steps, as the Born charges had missed their sum rule), 2 runs (100 to 101 atoms): 1,924 to 2,283 s each on 16 vCPUs (AMD EPYC).", "r²SCAN+rVV10 force constants in VASP, 4 runs (100 to 101 atoms): 411 to 733 s each on 16 vCPUs (AMD EPYC, Intel Xeon).", "r²SCAN+rVV10 elastic constants in VASP, 6 runs (100 to 101 atoms): 605 to 876 s each on 16 vCPUs (AMD EPYC, Intel Xeon).", "HSE06 levels in VASP, 4 runs (100 to 101 atoms): 90 to 136 s each on 16 vCPUs (AMD EPYC, Intel Xeon).", "r²SCAN optical spectrum in VASP, 4 runs (100 to 101 atoms): 399 to 615 s each on 16 vCPUs (AMD EPYC, Intel Xeon)."]}